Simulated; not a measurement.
{"formula": "Zr4RhSi", "space_group": "I422", "property": "optical response and colour of a metal", "method": {"name": "r²SCAN", "program": "dft", "known_error": "In our tests on 21 metals, its reflectance near 633 nm missed the measured one by 4 percentage points in the median, but by 19 to 28 in copper, TiN and AuAl₂, and in an earlier test by 38 in VN."}, "notes": ["The spectrum is that of independent particles, without local fields or spin–orbit coupling. The free electrons' damping isn't calculated, but taken as 0.1 eV. The transitions between bands are smeared by 0.1 eV, and their lifetimes, which would smooth peaks and dips, are left out.", "A reflectance is a flat surface's at normal incidence, and the colour is that of its mirror reflection in daylight. They and ε are means over polarisations. The film is free-standing and has that mean ε, and the sunlight is AM1.5G. The sphere is far smaller than the wavelength, and a value for a range is a mean over photon energy.", "The lowest plasmon is taken as the first energy at which ε₁ rises through zero with an ε₂ under 2, or under 5 if that zero is sharp. The strongest peak of energy loss can lie far higher. Over 8 eV ε₁ often grazes zero, so the plasmon can be many eV wide, and another zero could have counted. Its energy hasn't been tested against measurement."], "structure": {"cell": {"a": 6.587, "c": 5.388}, "sites": [["Zr", "8j", 0.1604, 0.6604, 0.25], ["Rh", "2a", 0, 0, 0], ["Si", "2b", 0, 0, 0.5]], "relaxed_in": "r²SCAN", "starting_structure": "a calculated one from the Alexandria database"}, "values": {"unscreened_plasma_energy_of_free_electrons_eV": 2.72, "least_unscreened_plasma_energy_over_polarisations_eV": 1.87, "polarisation_of_plasmon_and_onset": "along c", "lowest_plasmon_eV": 17.3, "interband_onset_eV": null, "reflectance_percent": {"450 nm": 52, "550 nm": 55, "633 nm": 64, "650 nm": 65}, "permittivity_at_633_nm": {"ε1": -9.3, "ε2": 21}, "interband_ε2": {"0.5 eV": 107, "0.75 eV": 67, "1 eV": 51, "1.25 eV": 42, "1.5 eV": 37, "2 eV": 19, "3 eV": 14, "5 eV": 9.9}, "plasmonic_quality_−ε1/ε2_at_633_nm": 0.45, "colour_CIELAB": {"L*": 80, "a*": 4, "b*": 4, "C*": 6}, "sunlight_absorbed_by_an_opaque_piece_percent": 37, "daylight_through_a_10_nm_film_percent": 26, "width_of_hyperbolic_range_eV": 0.0, "absorption_of_a_small_sphere_in_water_um2_per_um3": {"400 to 700 nm": 16, "700 to 1350 nm": 3.7}, "mean_interband_ε2_from_800_to_2500_nm": 56}, "ground_state": {"method": "r²SCAN", "program": "dft", "energy_above_hull_meV_per_atom": 28, "magnetic_order": "none"}, "notes_on_the_results": {"notes": ["The free electrons' plasma energy is 2.72 eV (1.9 across c and 3.9 along c). The plasmon is given for light polarised along c, where the crystal conducts best. That polarisation's ε₁ first rises through zero at 4.78 eV, but with an ε₂ of 9.6 that is too damped to count as a plasmon. The lowest zero that is sharp, or has little loss, is the plasmon at 17.30 eV.", "For light polarised along c, the ε₂ of the transitions between bands is already over 1 at 0.3 eV, the lowest energy that is looked at, so no onset is given. A clear window, in which it stays under 1 just above the plasmon, is looked for only where the plasmon lies under 5 eV.", "At 633 nm, depending on the polarisation, it reflects 61% across c and 69% along c, a contrast of 8 points.", "The absorption of a small sphere of it in water has no strong, clear peak between 0.5 and 5 eV, but rises to 52 μm² per μm³ by 5 eV. The sphere's plasmon needs ε₁ near −3.5 and a small ε₂.", "From 0.3 eV, the lowest energy that is looked at, to 0.60 eV, ε₁ is negative for one polarisation and positive for another, and that is the widest of several such stretches. But to count as hyperbolic it has to be larger in size than ε₂ in both, and no such range is 0.05 eV wide. Within that stretch it comes nearest at 0.30 eV, where ε is 59 + 160i across c and −123 + 218i along c."]}, "run_times": {"this_property": ["r²SCAN single point with independent-particle optics (6 atoms, 8×8×8 k-mesh, 96 bands, k·p interpolation between the k-points): 55 s on 4 vCPUs (AMD EPYC)."]}}